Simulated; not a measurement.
{"formula": "Ga7Te10", "space_group": "R32", "property": "spin–orbit splittings at the band edges", "method": {"name": "r²SCAN with spin–orbit coupling", "program": "dft", "known_error": "In our tests on 11 semiconductors with no atom heavier than tellurium, r²SCAN's split-off energies were typically 5% under the measured ones (in Carrier and Wei, arXiv:cond-mat/0403409), while its gaps are usually too narrow, and its spin splittings have had only one test against measurement (Sakano et al., arXiv:1205.3005)."}, "notes": ["The bands, and so the gap, were made self-consistent with spin–orbit coupling, with no atom moved.", "Coordinates of k are in the reciprocal axes of the conventional cell.", "The remaining notes are on the crystal's structure and ground state.", "Without spin–orbit coupling, a narrow gap in r²SCAN+rVV10 of a compound of Sb, Te, Hg or Tl can be too wide as well as too narrow."], "structure": {"cell": {"a": 14.389, "c": 17.886}, "sites": [["Ga", "6c", 0, 0, 0.069], ["Ga", "18f", 0.0042, 0.4166, 0.7488], ["Ga", "18f", 0.0787, 0.1929, 0.2691], ["Te", "6c", 0, 0, 0.332], ["Te", "9d", 0.5872, 0, 0], ["Te", "9e", 0.1717, 0, 0.5], ["Te", "18f", 0.0316, 0.4665, 0.3954], ["Te", "18f", 0.0532, 0.8621, 0.1279]], "relaxed_in": "r²SCAN+rVV10", "starting_structure": "a measured one from the Crystallography Open Database"}, "values": {"r²SCAN_gap_without_the_coupling_eV": 1.17, "r²SCAN_gap_with_the_coupling_eV": 1.06, "valence_top_at": "near k = (0.08, 0.02, 0)", "conduction_bottom_at": "near k = (0.38, 0.02, 0.54)", "valence_spin_splitting_meV": 13, "valence_spin_splitting_coefficient_α_eV_Å": 0.14, "conduction_spin_splitting_meV": 31, "conduction_spin_splitting_coefficient_α_eV_Å": 0.39}, "ground_state": {"method": "r²SCAN+rVV10", "program": "dft", "energy_above_hull_meV_per_atom": 0, "magnetic_order": "none"}, "notes_on_the_results": {"notes": ["Without the coupling, neither edge is a threefold level that lies clear of the other bands, so no split-off energy is given.", "Spins at the valence edge: the band's two branches lie 13 meV apart. The edge lies 0.048 Å⁻¹ from Γ, where time reversal makes them meet, and 2.5 meV higher than the band there. Near Γ they part by 2αk, with a linear coefficient α of 0.14 eV Å in every direction. The spins point towards the point or away from it, in a radial pattern. Their component along any one axis makes up at most 40% of their squared length, with each direction of k weighted by its splitting squared. By the same measure, Rashba's pattern makes up 0%. But the spin–orbit field that splits the branches keeps less to one axis than the spins do, since they follow it more fully along some axes than along others. The field's share, which is the largest α² over the sum of α² along α's three principal axes, is 36%, and counts as the overall share.", "Spins at the conduction edge: the band's two branches lie 31 meV apart. The edge lies 0.060 Å⁻¹ from the zone-boundary point k = (0.5, 0, 0.5), where time reversal makes them meet, and 15 meV lower than the band there. Near that point they part by 2αk, with a linear coefficient α of 0.39 eV Å roughly along [2 1 0], 0.25 roughly along [1 0 3], and 0.05 at right angles to both. The spins point towards the point or away from it, in a radial pattern, one way where k lies along [0 1 0] and the other way where it lies across that. Their component along any one axis makes up at most 75% of their squared length, with each direction of k weighted by its splitting squared. By the same measure, Rashba's pattern makes up 3%. The points that are equivalent to it, or nearly, have other axes, and over them all the share is 36%."]}, "run_times": {"this_property": ["r²SCAN single point, 2 runs (34 atoms): 15 s (3×3×3 k-mesh) and 32 s (54 k-points) on 16 vCPUs (AMD EPYC).", "r²SCAN single point with band energies, 3 runs (34 atoms, 3×3×3 k-mesh): from 40 s (bands at 15 k-points) to 53 s (bands at 34 k-points) on 16 vCPUs (AMD EPYC), summing to 2.3 min.", "r²SCAN+SOC single point with band energies (34 atoms, 3×3×3 k-mesh, with a search for the band edges over many further k-points): 5.2 min on 16 vCPUs (AMD EPYC).", "Together these used 2.2 vCPU-hours."]}}